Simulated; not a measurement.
{"formula": "Ca2CoAgN", "space_group": "P4/mmm", "property": "magnetocrystalline anisotropy and orbital moments", "method": {"name": "r²SCAN with spin–orbit coupling, in the projected form, by second variation, summed by tetrahedra", "program": "dft", "known_error": "On 20 ferromagnetic metals in our tests, given their measured structures and orders, it had the measured easy direction for 16 and the anisotropy constant within a factor of two for 10, but another order can reverse its sign. r²SCAN has no unique form for spins that can tilt. On 60 random magnets with small cells, in the DFT code but with smearing, older PAW data and coarser k-meshes, the spin–orbit part in its multicollinear form, which we trust less, differed from the projected form's by a median of 21%, and had the other sign for 6. In the projected form, second variation came within 10% of self-consistent runs for 56 of the 58 of those that had both."}, "notes": ["In the calculated order, spins are opposed in all of the Co–Co pairs at 3.55 Å and in none at 5.06 Å. The real crystal's pattern can be another.", "The anisotropy is for 0 K, and includes the dipolar energy. We haven't tested the orbital moments against measurements.", "The remaining notes are on the crystal's structure and ground state.", "r²SCAN can give a metal moments that are too large, or that the real one lacks, and can choose the wrong order.", "r²SCAN puts the magnetic metals Cr, Fe and Co too low in energy beside many of their compounds, so this crystal's energy above the hull may be too high."], "values": {"anisotropy_constant_MJ_per_m3": -0.35, "anisotropy_energy_meV_per_magnetic_atom": -0.2, "easy_plane_at_right_angles_to": "c", "direction_is_clear_of_the_k_point_error": true, "orbital_moments_μB": {"spins along c": {"Co": 0.036}, "spins along a": {"Co": 0.055}}}, "structure": {"cell": {"a": 5.062, "c": 3.553}, "sites": [["Ca", "2e", 0, 0.5, 0.5], ["Co", "1a", 0, 0, 0], ["Ag", "1c", 0.5, 0.5, 0], ["N", "1b", 0, 0, 0.5]], "relaxed_in": "r²SCAN", "starting_structure": "a calculated one from the Alexandria database"}, "ground_state": {"method": "r²SCAN", "program": "dft", "energy_above_hull_meV_per_atom": 57, "magnetic_order": "antiferromagnetic"}, "notes_on_the_results": {"notes": ["Spin–orbit coupling is added to the collinear state by second variation. In r²SCAN the spin moments within atomic spheres are Co ±1.21 μB.", "The spins lie in the plane at right angles to c. Along c they cost 0.198 meV per magnetic atom more, so K = −0.349 MJ/m³, to within about 0.019 from the k-points and how they are summed.", "In meV per magnetic atom, the energy along a less that along c is made of −0.182 from spin–orbit coupling in second variation with smearing, −0.008 from removing the smearing and −0.008 from the dipolar fields between the atoms (without a sample's shape). Half the change in each element's spin–orbit energy is Ca −0.007, Co −0.184, Ag +0.023, N −0.012. That splits what two elements cause together equally between them, and would add up to the first part if second order were exact.", "Orbital moments are means over a site's atoms, projected on orthogonalised (Löwdin) atomic orbitals, in second variation, and positive where parallel to the atom's spin.", "The dipolar part is summed over the spin density of the run without spin–orbit coupling. It leaves out each atom's field on itself, taking an atom to be all the points that lie nearest to it. With touching spheres as the atoms, it would be −0.011 meV per magnetic atom, in place of −0.008.", "In its projected form, r²SCAN sees the spin density only along the direction that is being tested, so a tilt of the spins away from that direction has no exchange field.", "The finest k-mesh has 1,728 points. The directions' energies are summed on it by tetrahedra, which have no smearing but converge more slowly with the k-mesh. The density, the spin and orbital moments and the elements' shares have a Gaussian smearing of 0.1 eV. The PAW data and the cutoff, of 561 eV, are the defaults of the DFT code."]}, "run_times": {"this_property": ["r²SCAN single point (10 atoms, 216 k-points, spin-polarised): 21 s on 4 vCPUs (Intel Xeon).", "NumPy and SciPy, dipolar sum over the spin density: 5 s on 4 vCPUs (Intel Xeon).", "r²SCAN single point with force-theorem magnetic anisotropy, continued from the converged state (10 atoms, 216 k-points, 1,728-point k-mesh for the non-self-consistent bands, spin-polarised): 3.4 min on 4 vCPUs (Intel Xeon).", "Together these used 15 vCPU-minutes."]}}